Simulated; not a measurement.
{"material": "amorphous Ta₄₂Te₅₈ oxide", "nominal_atomic_percent": {"O": 68.85, "Ta": 13.08, "Te": 18.07}, "how_its_cells_were_made": "The learned potential PET-MAD-S 1.6 cooled 6 melts of about 100 atoms (starting temperature 3600 to 4400 K) at 78 to 96 K/ps, with its pressure corrected to DFT's, to 45% of their starting temperature, and then to 300 K in a few ps. VASP, in r²SCAN+rVV10 without spin, then relaxed each glass's atoms and volume at 0 K. Springs kept the hot anions from pairing. So fast a quench leaves more disorder than a real glass has, and the composition may really crystallise or unmix.", "cell": "Number 3 of 6. One cell's values scatter about the glass's.", "atoms_in_the_cell": {"O": 71, "Ta": 14, "Te": 18}, "structure": {"method": "A learned potential's quench, last relaxed in r²SCAN+rVV10 by our DFT code.", "cubic_cell_side_angstrom": 11.624, "positions_angstrom": {"O": [[7.33, 1.49, 11.19], [8.58, 6.89, 6.38], [1.74, 9.75, 8.54], [8.87, 9.14, 10.73], [2.99, 8.37, 1.93], [1.84, 3.44, 5.19], [9.34, 1.49, 3.07], [10.79, 11.1, 10.12], [9.67, 1.59, 7.1], [10.75, 8.24, 1.17], [8.45, 8.28, 2.74], [2.38, 9.9, 4.26], [1.98, 7.44, 6.11], [10.02, 4.12, 7.5], [8.33, 11.57, 8.98], [11.18, 3.36, 4.01], [5.48, 1.03, 1.66], [4.4, 6.6, 7.92], [4.79, 3.95, 0.45], [0.61, 1.05, 3.15], [7.0, 0.0, 3.76], [9.46, 10.7, 1.25], [8.42, 5.7, 9.78], [11.03, 8.21, 7.6], [5.75, 10.22, 8.67], [7.11, 5.44, 0.66], [0.04, 8.51, 10.35], [10.15, 8.3, 4.91], [0.22, 10.99, 0.75], [0.68, 3.01, 11.31], [5.05, 2.81, 9.56], [10.01, 10.5, 7.06], [7.21, 4.6, 6.99], [5.94, 6.83, 5.88], [3.92, 10.79, 10.49], [3.98, 9.03, 7.01], [3.31, 10.91, 1.62], [11.62, 9.97, 3.07], [10.59, 1.48, 0.93], [4.42, 6.76, 0.26], [0.51, 0.33, 7.6], [5.92, 5.3, 9.74], [1.0, 5.18, 7.29], [0.21, 5.67, 0.28], [8.14, 8.74, 8.19], [1.92, 0.65, 11.07], [10.14, 5.94, 2.81], [6.17, 3.66, 2.87], [3.55, 8.31, 9.69], [1.52, 3.89, 2.12], [3.34, 2.02, 3.21], [6.98, 1.7, 7.05], [1.97, 2.6, 8.32], [4.35, 8.23, 4.39], [4.45, 11.33, 3.98], [3.8, 5.62, 2.56], [0.64, 7.62, 3.68], [9.75, 10.96, 4.09], [3.41, 5.51, 5.56], [3.23, 5.16, 10.07], [5.75, 9.28, 2.46], [6.18, 7.89, 10.05], [11.07, 5.91, 9.29], [3.39, 0.15, 7.96], [9.76, 4.33, 11.35], [10.83, 1.83, 9.5], [8.01, 2.77, 9.01], [7.95, 9.74, 5.65], [6.34, 6.53, 2.91], [6.61, 10.53, 11.29], [8.56, 3.09, 5.09]], "Ta": [[5.63, 5.04, 1.89], [0.03, 1.1, 11.08], [1.57, 2.64, 3.51], [3.83, 10.01, 8.66], [3.91, 9.71, 3.1], [9.38, 8.7, 6.65], [8.35, 3.05, 7.0], [10.46, 9.65, 11.54], [4.53, 6.65, 9.81], [10.27, 0.3, 8.29], [10.68, 0.03, 2.49], [10.32, 7.69, 2.97], [4.02, 7.36, 6.09], [7.16, 9.39, 9.72]], "Te": [[7.29, 4.41, 10.68], [5.21, 1.39, 3.53], [0.94, 8.06, 8.72], [11.58, 4.12, 8.52], [0.7, 9.23, 4.72], [11.4, 3.99, 1.01], [2.08, 1.23, 7.11], [6.84, 1.23, 9.07], [7.05, 6.43, 7.37], [3.68, 3.34, 10.64], [8.27, 11.54, 5.11], [2.85, 6.62, 1.29], [6.78, 8.18, 3.66], [7.17, 0.2, 0.91], [10.05, 6.18, 10.87], [1.54, 5.5, 5.46], [2.45, 10.5, 0.01], [9.42, 3.34, 3.42]]}}, "density": {"method": "The volume that VASP's r²SCAN+rVV10 gave after the learned potential's quench.", "known_error": "It was 4% from the measured density (root mean square) in 45 oxide glasses and dense films.", "g_per_cm3": 6.31}, "thermal_conductivity": {"method": "Calculated by the harmonic theory of Allen and Feldman, in r²SCAN+rVV10 without spin, by our plane-wave PAW DFT code. That relaxed the cell's atoms again at its volume, to 0.003 eV/Å, and found its force constants by perturbation theory, at 500 eV and Γ. They were interpolated to 4×4×4 wavevectors, with the long-ranged forces of the Born charges. A mode's diffusivity sums its couplings to the others by the heat flux, and we gave that sum's delta function a Gaussian's standard deviation of 0.96 meV, which is four spacings of the lower half of the modes. The modes have Bose–Einstein statistics, and the structure is frozen at every temperature. Anharmonicity, the long free paths of sound waves, any electrons' heat and a film's interfaces are left out.", "known_error": "It usually reads low, and it failed its check on films. For about 55 bulk oxide glasses at room temperature, it gave a median 0.8 of the measured value, and 0.65 to 1.1 for eight in ten. About a quarter of those were measured as diffusivities, which we multiplied by our own heat capacities. For 19 oxide and nitride films the median was 0.8 too, but that range was 0.5 to 1.6, and it predicted the changes between one laboratory's films no better than assuming none. In–Zn and In–Ga–Zn oxides read 0.45 to 0.75, and no oxide of Hf or Zr could be checked. Other temperatures are nearly unchecked, and the cold values can be much lower still, as Si₃N₄'s was at 100 K.", "cautions": ["Some of these results are doubtful; see the notes after them."], "at_300_k_w_per_m_k": 0.538, "along_x_y_and_z_at_300_k_w_per_m_k": [0.569, 0.523, 0.52], "by_temperature_w_per_m_k": {"100 K": 0.297, "150 K": 0.388, "200 K": 0.453, "250 K": 0.502, "300 K": 0.538, "400 K": 0.585, "500 K": 0.613, "600 K": 0.63}, "notes_on_the_results": {"cautions": ["In this cell, some interpolated modes away from Γ are imaginary, and are left out."]}}, "dielectric_response": {"method": "Perturbation theory in r²SCAN+rVV10 by our DFT code, on a shifted 2×2×2 mesh, with the ions' part from the harmonic modes at Γ. One soft mode can dominate that part in a cell.", "known_error": "These weren't themselves checked against measurements. In 356 oxide cells both constants were a median 2% above those of a method in VASP, whose static constant erred by about 25% against measured oxides. That one was 1.6 to 1.8 times too high for five of nine films with much La or Zr, and only 0.4 to 0.6 of the four highest measured constants, those of Nb₂O₅, SrTa₂O₆, LaLuO₃ and a bismuth borate.", "electronic_dielectric_constant": 4.39, "static_dielectric_constant": 21.0, "mean_born_charges_e": {"O": -2.4, "Ta": 6.56, "Te": 4.34}}, "run_times": ["r²SCAN+rVV10 relaxation, perturbation theory with a field and Allen–Feldman sums in our DFT code (103 atoms): 759 s on 16 vCPUs (AMD EPYC)."]}